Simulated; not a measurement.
{"formula": "MgZnMo2N4", "space_group": "P-3m1", "property": "effective masses", "method": {"name": "r²SCAN without spin–orbit coupling or phonons, as the bare bands' conductivity masses, averaged over each edge's carriers at 300 K", "program": "The DFT code and BoltzTraP2 26.3.1", "known_error": "In our tests against HSE06 with spin–orbit coupling, r²SCAN's mean masses were 8% off for the electrons of 12 semiconductors and 13% off for the holes of nine, which were mostly too light."}, "notes": ["A carrier's mass is the harmonic mean over directions.", "The distance to the next band is the least at one k-point, among the states within 0.1 eV of the edge.", "Coordinates of k are in the reciprocal axes of the conventional cell."], "values": {"electron_mass_mₑ": 0.75, "electron_masses_by_direction_mₑ": {"in the ab plane": 1.1, "along c": 0.47}, "electron_density_of_states_mass_mₑ": 2.7, "effective_density_of_conduction_states_at_300_K_per_cm3": 1.1e+20, "conduction_bottom_at": "near k = (0.15, 0.15, 0)", "distance_to_the_next_conduction_band_eV": 0.93, "hole_mass_mₑ": 0.68, "hole_masses_by_direction_mₑ": {"in the ab plane": 0.6, "along c": 0.94}, "hole_density_of_states_mass_mₑ": 0.69, "effective_density_of_valence_states_at_300_K_per_cm3": 1.4e+19, "valence_top_at": "Γ", "distance_to_the_next_valence_band_eV": 0.85}, "structure": {"cell": {"a": 2.899, "c": 10.825}, "sites": [["Mg", "1a", 0, 0, 0], ["Zn", "1b", 0, 0, 0.5], ["Mo", "2c", 0, 0, 0.2503], ["N", "2d", "1/3", "2/3", 0.1295], ["N", "2d", "1/3", "2/3", 0.3697]], "relaxed_in": "r²SCAN", "starting_structure": "a calculated one from the Open Quantum Materials Database"}, "ground_state": {"method": "r²SCAN", "program": "dft", "energy_above_hull_meV_per_atom": 60, "magnetic_order": "none"}, "notes_on_the_results": {"notes": ["The remaining notes are on the crystal's structure and ground state.", "At its size, the gap in r²SCAN is typically 20 to 40% too narrow, by our tests, and can be under half the real one."]}, "run_times": {"this_property": ["r²SCAN single point with band energies, 6 runs (8 atoms, 324 k-points): from 4 s (bands at 1 k-point) to 22 s (bands at 296 k-points) on 4 vCPUs (Intel Xeon), summing to 74 s.", "BoltzTraP2, band interpolation and Boltzmann transport (8 atoms, 4 bands, 605 irreducible k-points): 16 s on 4 vCPUs (AMD EPYC).", "Together these used 6.0 vCPU-minutes."]}}